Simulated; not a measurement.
{"formula": "Y7In", "space_group": "Fm-3m", "property": "plasma frequency and Fermi velocity", "method": {"name": "r²SCAN", "program": "The DFT code and BoltzTraP2 26.3.1", "known_error": "In our tests on 28 metals, its plasma frequencies missed the measured ones by 13% in the median and were mostly too high, most of all in the magnets Fe and FeSn, at 1.7 and 2.6 times the measured."}, "notes": ["BoltzTraP2 interpolated the bands from 511 irreducible k-points. The sums over the Fermi surface are at 300 K, without spin–orbit coupling. The plasma frequency is Drude's, unscreened. All electrons are taken to have one mean free path λ, which isn't calculated. Correlations that make electrons heavier are left out."], "structure": {"cell": {"a": 10.022}, "sites": [["Y", "4a", 0, 0, 0], ["Y", "24d", 0, 0.25, 0.25], ["In", "4b", 0.5, 0.5, 0.5]], "relaxed_in": "r²SCAN", "starting_structure": "a calculated one from the Alexandria database"}, "values": {"plasma_frequency_eV": 2.14, "rms_fermi_velocity_1e5_m_per_s": 3.19, "resistivity_times_mean_free_path_1e-16_ohm_m2": 35.0}, "ground_state": {"method": "r²SCAN", "program": "dft", "energy_above_hull_meV_per_atom": 112, "magnetic_order": "none"}, "notes_on_the_results": {"notes": ["On their own k-mesh, these sums have 0.54 states per eV and atom at the Fermi level."]}, "run_times": {"this_property": ["r²SCAN single point with band energies, 3 runs (8 atoms, 6×6×6 k-mesh): from 11 s (bands at 20 k-points) to 19 s (bands at 84 k-points) on 4 vCPUs (AMD EPYC), summing to 45 s.", "r²SCAN single point with band energies, 6 runs (8 atoms, 6×6×6 k-mesh): from 8 s (bands at 220 k-points) to 13 s (bands at 320 k-points) on 16 vCPUs (AMD EPYC), summing to 67 s.", "BoltzTraP2, band interpolation and Boltzmann transport, 5 runs (8 atoms, 10 bands): from 3 s (20 irreducible k-points) to 12 s (511 irreducible k-points) on 4 vCPUs (AMD EPYC), summing to 33 s.", "Together these used 23 vCPU-minutes."]}}